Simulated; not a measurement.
{"material": "amorphous Ni₆₀B₂₅Fe₁₅", "nominal_atomic_percent": {"B": 25.0, "Fe": 15.0, "Ni": 60.0}, "how_its_cells_were_made": "The learned potential PET-OMat-S 1.0 cooled 6 melts of about 100 atoms (starting temperature 2600 to 2800 K) at 71 to 76 K/ps, with its pressure corrected to DFT's, to 45% of their starting temperature, and then to 300 K in a few ps. VASP, in r²SCAN at one k-point, with collinear spin from a ferromagnetic start, then relaxed each glass's atoms and volume at 0 K. So fast a quench leaves more disorder than a real glass has, and the composition may really crystallise or unmix.", "cell": "Number 5 of 6. One cell's values scatter about the glass's.", "atoms_in_the_cell": {"B": 24, "Fe": 15, "Ni": 59}, "structure": {"method": "A learned potential's quench, relaxed in r²SCAN by VASP.", "cubic_cell_side_angstrom": 9.804, "positions_angstrom": {"B": [[4.45, 9.2, 2.77], [0.99, 3.57, 5.72], [9.42, 2.57, 1.22], [7.65, 4.79, 7.94], [5.26, 1.93, 6.64], [0.68, 8.77, 4.42], [3.31, 6.81, 5.12], [7.11, 3.21, 4.48], [6.49, 6.61, 5.71], [2.64, 3.04, 6.05], [6.41, 7.61, 7.47], [7.95, 1.7, 3.52], [0.72, 5.35, 0.47], [4.69, 7.13, 8.07], [2.13, 8.45, 9.71], [1.88, 5.3, 3.04], [8.97, 9.41, 0.05], [6.68, 4.23, 1.51], [7.68, 8.24, 3.08], [2.99, 1.17, 4.57], [3.92, 1.45, 0.16], [6.91, 1.61, 7.36], [9.78, 7.24, 7.81], [1.59, 0.16, 7.1]], "Fe": [[4.62, 9.74, 4.82], [3.73, 4.02, 2.91], [8.85, 7.09, 4.49], [7.28, 2.46, 0.68], [6.76, 1.3, 5.25], [0.67, 8.95, 8.51], [2.35, 9.32, 3.26], [3.84, 6.52, 3.03], [3.83, 7.15, 0.22], [7.21, 8.68, 5.66], [2.14, 2.05, 1.33], [7.47, 6.25, 2.13], [5.68, 0.61, 1.04], [6.42, 9.77, 3.23], [9.47, 7.29, 0.28]], "Ni": [[8.56, 4.55, 0.63], [5.65, 9.79, 7.19], [9.64, 1.4, 9.45], [3.94, 1.4, 2.74], [5.43, 7.88, 1.73], [1.95, 7.36, 1.64], [9.52, 5.39, 8.48], [3.12, 3.04, 9.06], [4.85, 7.76, 6.1], [3.31, 1.21, 6.63], [0.83, 3.85, 2.11], [7.18, 6.44, 9.34], [2.26, 0.86, 8.96], [8.73, 0.01, 4.27], [0.03, 6.02, 2.29], [9.1, 2.43, 5.0], [0.79, 6.26, 6.31], [6.11, 7.26, 3.92], [6.26, 4.19, 9.24], [1.75, 6.58, 8.94], [3.18, 6.34, 7.0], [0.35, 1.52, 2.9], [4.05, 5.19, 8.86], [9.72, 8.58, 6.25], [3.3, 8.67, 8.06], [1.01, 9.66, 1.07], [1.14, 0.75, 5.24], [6.65, 3.46, 6.48], [5.86, 5.63, 7.34], [2.66, 4.99, 1.0], [2.56, 4.89, 4.99], [8.29, 3.63, 2.83], [1.96, 2.77, 4.07], [0.87, 3.51, 9.49], [8.23, 2.88, 8.29], [5.98, 4.71, 3.31], [1.87, 4.39, 7.44], [2.44, 8.55, 5.76], [5.16, 5.5, 1.21], [5.33, 2.02, 8.65], [9.61, 8.38, 2.58], [7.53, 8.47, 1.02], [8.35, 0.73, 1.74], [4.23, 3.7, 7.01], [8.68, 0.83, 6.88], [6.14, 2.38, 2.9], [8.09, 8.44, 8.19], [4.77, 3.07, 1.02], [5.67, 8.48, 9.18], [8.12, 6.48, 6.86], [3.49, 9.46, 0.98], [7.59, 5.11, 4.92], [1.56, 6.98, 4.08], [4.49, 2.62, 4.86], [0.93, 2.16, 7.28], [7.33, 0.62, 9.07], [9.15, 4.22, 6.54], [0.22, 4.73, 4.31], [4.86, 5.43, 5.2]]}}, "density": {"method": "The volume that VASP's r²SCAN gave after the learned potential's quench.", "known_error": "Against 31 measured amorphous metals it was 3% high on average, and its root-mean-square error in a change was 9%.", "g_per_cm3": 8.04}}